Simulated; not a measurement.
{"series": "Binding of C₃H₂O₄²⁻, to give Ru(II) with n × malonate, at a net charge of +2 − 2n", "what_changes": "the number of ligands, n", "about": "These values are gathered from the members' own records, and the series may have further members that aren't given here. A pair of members is compared in the methods that have both. The methods disagree on it if two put it in opposite orders, each by more than any stated margin, and it's otherwise too close to tell if one is within that margin. Signs are counted likewise. A percentage is null where the mean size is within the margin. Agreement between methods doesn't show that they're right.", "quantities": [{"quantity": "log₁₀ K of binding, with 12 outer waters", "methods_and_checks": ["Single points in def2-TZVPD and SMD water, with any CCSD(T) in a local approximation (DLPNO) and near its basis limit, on B3LYP-D4's structures and vibrations of the lowest forms that a learned potential proposed, at 25 °C. Any CCSD(T) has ωB97M-V's outer waters. All methods share their arrangements, which scatter by about 6 kJ/mol a solute, so small differences between members may be chance. Against 553 binding constants that were measured, or follow from measured constants, ωB97M-V's values with 12 outer waters were 2.5 powers of ten off on average (50% of their mean size), with a mean error of +1.8. The other methods' average misses were: PBE0-D3(BJ) 3.3, r²SCAN-D4 2.9, CCSD(T) 2.5 (on 131). Between like-charged cases that differ only in the ion or the ligand, the 2741 changes were off by 67% of their measured mean size, and 92% of the 1754 of a power of ten or more had the right sign. Within one oxidation state, the 2708 changes were off by 67% of their measured mean size, and 92% of the 1736 of a power of ten or more had the right sign. The check of ωB97M-V, whose marks were 2 powers of ten, 50% and 85%, was missed."], "members": [{"member": "n = 1", "note": "[Ru(H₂O)₆]²⁺ + C₃H₂O₄²⁻ ⇌ [Ru(C₃H₂O₄)(H₂O)₄] + 2 H₂O. Its record lists a doubt.", "ωB97M-V": 8.3, "PBE0-D3(BJ)": 9.8, "r²SCAN-D4": 10.5, "CCSD(T)": 10.3}, {"member": "n = 2", "note": "[Ru(C₃H₂O₄)(H₂O)₄] + C₃H₂O₄²⁻ ⇌ [Ru(C₃H₂O₄)₂(H₂O)₂]²⁻ + 2 H₂O.", "ωB97M-V": 3.1, "PBE0-D3(BJ)": 3.8, "r²SCAN-D4": 4.6}], "agreement": {"margin": 0.5, "all methods": {"on_each_member's_sign": {"agree": 2, "disagree": 0}, "on_each_pair's_order": {"agree": 1, "disagree": 0}}, "PBE0-D3(BJ) against ωB97M-V": {"on_each_member's_sign": {"agree": 2, "disagree": 0}, "on_each_pair's_order": {"agree": 1, "disagree": 0}, "mean_difference": 1.1, "mean_absolute_difference_as_percent_of_the_mean_size": 19.3, "mean_absolute_difference_in_changes_between_members_as_percent_of_their_mean_size": 15.4}, "r²SCAN-D4 against ωB97M-V": {"on_each_member's_sign": {"agree": 2, "disagree": 0}, "on_each_pair's_order": {"agree": 1, "disagree": 0}, "mean_difference": 1.85, "mean_absolute_difference_as_percent_of_the_mean_size": 32.5, "mean_absolute_difference_in_changes_between_members_as_percent_of_their_mean_size": 13.5}}}, {"quantity": "log₁₀ K of binding, with no outer waters", "methods_and_checks": ["Single points in def2-TZVPD and SMD water, with any CCSD(T) in a local approximation (DLPNO) and near its basis limit, on B3LYP-D4's structures and vibrations of the lowest forms that a learned potential proposed, at 25 °C. Each species' form was chosen by ωB97M-V, allowing for outer waters, and so needn't be its lowest without them, or in another method. Against 553 binding constants that were measured, or follow from measured constants, ωB97M-V's values with no outer waters were 9.3 powers of ten off on average (185% of their mean size), with a mean error of +9.3. The other methods' average misses were: PBE0-D3(BJ) 10.0, r²SCAN-D4 10.1, LC-ωPBE-D3(BJ) 10.4, CCSD(T) 9.1 (on 188). Between like-charged cases that differ only in the ion or the ligand, the 2741 changes were off by 121% of their measured mean size, and 93% of the 1754 of a power of ten or more had the right sign. Within one oxidation state, the 2708 changes were off by 120% of their measured mean size, and 93% of the 1736 of a power of ten or more had the right sign. The check of ωB97M-V, whose marks were 2 powers of ten, 50% and 85%, was missed."], "members": [{"member": "n = 1", "note": "[Ru(H₂O)₆]²⁺ + C₃H₂O₄²⁻ ⇌ [Ru(C₃H₂O₄)(H₂O)₄] + 2 H₂O. Its record lists a doubt.", "ωB97M-V": 15.3, "PBE0-D3(BJ)": 16.4, "r²SCAN-D4": 17.6, "LC-ωPBE-D3(BJ)": 15.9, "CCSD(T)": 17.3}, {"member": "n = 2", "note": "[Ru(C₃H₂O₄)(H₂O)₄] + C₃H₂O₄²⁻ ⇌ [Ru(C₃H₂O₄)₂(H₂O)₂]²⁻ + 2 H₂O.", "ωB97M-V": 11.2, "PBE0-D3(BJ)": 11.0, "r²SCAN-D4": 13.0, "LC-ωPBE-D3(BJ)": 10.7}], "agreement": {"margin": 0.5, "all methods": {"on_each_member's_sign": {"agree": 2, "disagree": 0}, "on_each_pair's_order": {"agree": 1, "disagree": 0}}, "PBE0-D3(BJ) against ωB97M-V": {"on_each_member's_sign": {"agree": 2, "disagree": 0}, "on_each_pair's_order": {"agree": 1, "disagree": 0}, "mean_difference": 0.45, "mean_absolute_difference_as_percent_of_the_mean_size": 4.9, "mean_absolute_difference_in_changes_between_members_as_percent_of_their_mean_size": 31.7}, "r²SCAN-D4 against ωB97M-V": {"on_each_member's_sign": {"agree": 2, "disagree": 0}, "on_each_pair's_order": {"agree": 1, "disagree": 0}, "mean_difference": 2.05, "mean_absolute_difference_as_percent_of_the_mean_size": 15.5, "mean_absolute_difference_in_changes_between_members_as_percent_of_their_mean_size": 12.2}, "LC-ωPBE-D3(BJ) against ωB97M-V": {"on_each_member's_sign": {"agree": 2, "disagree": 0}, "on_each_pair's_order": {"agree": 1, "disagree": 0}, "mean_difference": 0.05, "mean_absolute_difference_as_percent_of_the_mean_size": 4.2, "mean_absolute_difference_in_changes_between_members_as_percent_of_their_mean_size": 26.8}}}, {"quantity": "the product's shortest bond from the centre to that ligand, in Å", "methods_and_checks": ["B3LYP-D4 in C-PCM water, with no outer waters. Each species' form was chosen by ωB97M-V, allowing for outer waters, and so needn't be its lowest without them, or in another method."], "members": [{"member": "n = 1", "note": "In [Ru(C₃H₂O₄)(H₂O)₄].", "B3LYP-D4": 2.069}, {"member": "n = 2", "note": "In [Ru(C₃H₂O₄)₂(H₂O)₂]²⁻.", "B3LYP-D4": 2.085}]}]}